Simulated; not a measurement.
{"material": "amorphous SiO₂/largely crystalline HfO₂ with an oxide layer of 50% La and 50% U", "family": "dipole layers between amorphous silica and largely crystalline hafnia", "design": {"dopant": "U", "codopant": "La", "share": 50}, "added_cations_1e14_per_cm2": {"La": 3.63, "U": 3.63}, "method": "Learned potentials made this structure. NEP89 quenched the two films, and PET-MAD relaxed them, and then, with every mass set to 25 u, melted the middle of the stack at 5000 K, held it at 3200 K for 4.5 ps, cooled it to 1400 K in 9 ps and then to 100 K, and relaxed it. r²SCAN at 500 eV (PAW, Γ point, dipole correction) then relaxed it for up to 12 steps, towards 0.12 eV/Å. Atoms tagged 0 stayed where the potentials put them, and those tagged 2 moved as one body. The undoped stacks' and crystalline oxides' values were calculated beforehand in the DFT code, with the same PAW files. A threshold shift is the vacuum step of a blank, which is the same stack with a layer of HfO₂, less this stack's.", "check_against_measurements": "This method missed its check: for six elements, differences between mean shifts were 0.32 V off, where 0.25 was allowed and predicting no change gives 0.44. That supports a large change's direction, and not its size. The other quantities are unchecked. No measured shift was compared for U.", "limits": "There is no silicon channel, gate metal or fixed charge, and the layer was put at the interface by hand. The potentials have no explicit long-range electrostatics. PET-MAD's energies favour large dipoles more than r²SCAN's do, so it probably exaggerates differences between layers. The slab's free faces can set its gap. The melt's height is fixed by an assumed volume for each oxide, which the added thickness mostly repeats.", "note": "This is one small glass. Its step scatters from glass to glass by 0.6 to 1.2 V, depending on the layer, so only the mean of many is a prediction. A state's shares are as the DFT code divides it among the atoms, and another division would give other shares.", "zero_of_the_shifts": "The blank only adds HfO₂ to HfO₂, which should shift nothing, yet its vacuum step lies 0.26 ± 0.05 V from that of the stack with no layer, for an unknown cause. So the zero of these shifts is unsure by about that much, and those from the blank were mostly more negative than the measured ones.", "threshold_shift_of_all_cells_V": {"mean": -0.339, "standard_error": 0.064, "cells": 125, "mean_from_the_stack_with_no_layer": -0.081}, "r2SCAN": {"vacuum_step_hafnia_less_silica_eV": -1.174, "slab_gap_eV": 1.4, "highest_filled_state_shares": {"O": 0.95, "Si": 0.0, "Hf": 0.05, "U": 0.0, "La": 0.0}, "lowest_empty_state_shares": {"O": 0.09, "Si": 0.0, "Hf": 0.0, "U": 0.9, "La": 0.0}, "threshold_shift_V": -0.521, "largest_force_left_eV_per_angstrom": 0.084, "dopants": {"La": {"effective_coordination_number": 5.9, "oxygen_bond_angstrom": 2.446, "share_of_its_oxygens_on_Si": 0.36, "share_of_its_oxygens_on_Hf": 0.68}, "U": {"effective_coordination_number": 4.56, "oxygen_bond_angstrom": 2.009, "share_of_its_oxygens_on_Si": 0.24, "share_of_its_oxygens_on_Hf": 0.47}}, "Si_O_Si_bridges": 43, "oxygens_on_one_Si": 10, "O_O_bonds": 0}, "structure_from_the_learned_potentials": {"cell_angstrom": [10.5, 10.5, 30.0], "elements": "O O O O O Si Si O O O O O O O Si O O Si O O O Si Si Si Si O O Si O O O Si O Si O O O O O O O Si O O O Si O Si O O Si Si O O Si O Si O O Si Si O O O Si O Si O O Si O Si O O O O Hf Hf O Hf Hf O O O O O O O O Hf O O Hf Hf O Hf O Hf Hf O O O Hf O Hf Hf O Hf O Hf O O O O Hf O Hf Hf O Hf O Hf O Hf O O O O O O O O O O O O O O O Hf Hf Hf O O U O O O O O O La O La O U U O U O O O O O O La O La O O", "tags": "00010000110000011110000101110100111110010010011010111110110100111001111021121221221111122221212221111121122211212212122211121112221211222121211211111111111111111111111111", "positions_angstrom": [[8.595, 2.858, 5.21], [7.49, 2.323, 7.521], [4.572, 2.184, 7.805], [4.461, 6.605, 12.273], [8.938, 7.068, 8.462], [7.246, 3.088, 6.112], [4.482, 1.883, 6.216], [7.182, 4.684, 6.394], [8.66, 7.05, 15.148], [4.734, 0.029, 9.542], [0.291, 10.341, 7.875], [3.583, 8.041, 5.758], [9.866, 8.601, 6.169], [5.073, 6.066, 6.323], [10.054, 2.414, 5.813], [10.001, 4.663, 11.663], [1.824, 6.442, 11.706], [4.683, 1.662, 9.319], [3.386, 2.334, 10.022], [5.875, 2.416, 5.532], [7.478, 7.368, 6.36], [3.532, 6.531, 6.362], [8.811, 2.454, 8.443], [5.944, 9.065, 15.592], [6.568, 6.095, 6.897], [8.783, 3.689, 9.473], [2.325, 10.204, 10.363], [6.215, 1.223, 14.106], [2.935, 6.519, 7.883], [3.454, 5.374, 10.003], [10.207, 0.818, 5.475], [3.209, 9.513, 6.346], [5.385, 4.36, 19.04], [2.51, 10.443, 11.991], [1.024, 10.0, 12.491], [3.758, 9.619, 12.53], [8.988, 1.141, 9.352], [2.65, 5.409, 5.549], [6.499, 6.269, 8.518], [6.012, 2.258, 10.035], [4.184, 0.282, 5.971], [2.167, 3.931, 6.09], [0.93, 5.321, 9.598], [8.343, 9.506, 7.987], [10.048, 2.59, 7.423], [7.613, 6.946, 9.525], [4.669, 3.387, 12.012], [9.527, 10.202, 8.885], [7.97, 5.869, 10.673], [0.786, 3.398, 5.386], [3.388, 6.609, 11.106], [3.188, 2.821, 11.562], [9.935, 9.464, 10.285], [3.74, 8.014, 10.231], [1.01, 5.08, 11.215], [2.064, 4.099, 7.724], [3.47, 9.464, 9.507], [7.682, 4.856, 20.301], [1.741, 9.798, 5.751], [8.569, 4.413, 10.9], [8.673, 8.107, 7.193], [3.147, 9.31, 7.948], [9.886, 8.001, 12.556], [0.295, 2.105, 14.361], [10.094, 9.472, 11.9], [3.262, 2.797, 5.685], [2.335, 5.307, 8.795], [7.017, 8.192, 10.321], [6.174, 1.335, 12.481], [6.104, 2.705, 11.593], [9.042, 10.493, 12.666], [0.245, 10.005, 6.285], [4.058, 2.803, 24.723], [7.624, 1.088, 20.324], [4.694, 5.23, 16.256], [1.616, 2.802, 24.784], [1.004, 2.635, 18.543], [2.766, 4.552, 24.358], [9.266, 8.051, 22.769], [3.479, 9.473, 17.924], [0.177, 6.301, 23.259], [9.306, 9.807, 24.719], [9.112, 2.986, 19.285], [5.114, 6.341, 21.12], [1.089, 4.561, 19.251], [1.859, 5.463, 16.623], [5.032, 1.88, 14.904], [9.306, 2.806, 24.722], [6.864, 2.804, 24.776], [2.765, 1.051, 24.357], [6.546, 1.054, 22.958], [10.422, 9.41, 15.057], [8.012, 4.553, 24.35], [6.931, 2.973, 19.628], [1.616, 9.8, 24.782], [0.179, 2.803, 23.253], [9.268, 1.06, 22.766], [0.178, 9.706, 17.466], [3.932, 0.917, 20.576], [2.572, 2.288, 19.87], [2.726, 6.657, 19.845], [0.171, 0.812, 18.907], [2.765, 8.05, 24.359], [2.346, 2.71, 17.065], [1.3, 6.554, 18.335], [5.427, 6.304, 23.249], [6.541, 4.554, 22.959], [8.012, 8.053, 24.351], [6.689, 2.044, 17.952], [3.978, 8.068, 20.667], [4.018, 1.054, 22.772], [0.002, 6.388, 21.17], [6.865, 6.304, 24.775], [4.058, 9.806, 24.729], [6.422, 6.267, 19.489], [4.017, 8.058, 22.772], [9.625, 8.035, 20.323], [8.015, 1.054, 24.349], [1.294, 1.053, 22.968], [0.181, 9.801, 23.252], [7.045, 6.176, 17.63], [9.698, 4.656, 20.383], [5.278, 2.549, 21.002], [5.428, 2.803, 23.25], [2.771, 4.321, 14.506], [1.99, 10.344, 17.073], [0.096, 2.863, 21.187], [1.292, 4.554, 22.972], [1.618, 6.301, 24.79], [4.061, 6.304, 24.726], [10.187, 9.82, 21.128], [6.866, 9.804, 24.777], [0.219, 5.442, 14.316], [9.682, 6.278, 18.773], [9.263, 4.559, 22.767], [4.014, 4.558, 22.769], [9.306, 6.303, 24.73], [10.43, 3.442, 16.786], [1.294, 8.048, 22.97], [9.558, 1.193, 20.599], [5.427, 9.804, 23.253], [8.523, 7.305, 17.172], [2.918, 9.667, 19.961], [6.543, 8.055, 22.96], [3.579, 6.429, 15.46], [2.998, 7.611, 17.232], [6.424, 10.075, 14.345], [0.792, 8.408, 19.012], [7.649, 7.733, 20.147], [8.934, 9.002, 18.399], [5.115, 8.109, 19.006], [5.706, 8.547, 12.189], [2.285, 7.451, 14.516], [4.758, 2.658, 16.979], [7.466, 3.576, 11.785], [1.23, 3.752, 15.445], [9.357, 0.703, 14.614], [2.732, 1.508, 12.384], [0.015, 7.365, 14.502], [5.288, 7.792, 14.845], [4.571, 0.68, 18.703], [0.147, 7.568, 16.713], [9.437, 0.691, 16.548], [7.232, 8.836, 16.541], [4.92, 9.845, 16.555], [6.745, 10.012, 18.78], [7.653, 1.868, 14.548], [3.468, 4.472, 20.455], [1.948, 3.843, 11.686], [5.208, 9.818, 21.152]]}, "structure_after_r2SCAN": {"cell_angstrom": [10.5, 10.5, 30.0], "elements": "O O O O O Si Si O O O O O O O Si O O Si O O O Si Si Si Si O O Si O O O Si O Si O O O O O O O Si O O O Si O Si O O Si Si O O Si O Si O O Si Si O O O Si O Si O O Si O Si O O O O Hf Hf O Hf Hf O O O O O O O O Hf O O Hf Hf O Hf O Hf Hf O O O Hf O Hf Hf O Hf O Hf O O O O Hf O Hf Hf O Hf O Hf O Hf O O O O O O O O O O O O O O O Hf Hf Hf O O U O O O O O O La O La O U U O U O O O O O O La O La O O", "tags": "00010000110000011110000101110100111110010010011010111110110100111001111021121221221111122221212221111121122211212212122211121112221211222121211211111111111111111111111111", "positions_angstrom": [[8.595, 2.858, 5.21], [7.49, 2.323, 7.521], [4.572, 2.184, 7.805], [4.449, 6.583, 12.298], [8.938, 7.068, 8.462], [7.246, 3.088, 6.112], [4.482, 1.883, 6.216], [7.182, 4.684, 6.394], [9.045, 6.86, 14.982], [4.743, 0.032, 9.544], [0.291, 10.341, 7.875], [3.583, 8.041, 5.758], [9.866, 8.601, 6.169], [5.073, 6.066, 6.323], [10.054, 2.414, 5.813], [10.01, 4.656, 11.658], [1.82, 6.451, 11.717], [4.693, 1.664, 9.313], [3.396, 2.328, 10.026], [5.875, 2.416, 5.532], [7.478, 7.368, 6.36], [3.532, 6.531, 6.362], [8.811, 2.454, 8.443], [6.304, 8.97, 15.442], [6.568, 6.095, 6.897], [8.786, 3.697, 9.465], [2.336, 10.197, 10.37], [6.422, 1.16, 14.02], [2.935, 6.519, 7.883], [3.454, 5.381, 10.01], [10.207, 0.818, 5.475], [3.209, 9.513, 6.346], [5.711, 4.311, 18.857], [2.55, 10.438, 11.991], [1.067, 9.948, 12.506], [3.801, 9.63, 12.53], [8.992, 1.14, 9.359], [2.65, 5.409, 5.549], [6.499, 6.269, 8.518], [6.025, 2.275, 10.006], [4.184, 0.282, 5.971], [2.167, 3.931, 6.09], [0.937, 5.333, 9.606], [8.343, 9.506, 7.987], [10.048, 2.59, 7.423], [7.624, 6.942, 9.509], [4.697, 3.353, 12.013], [9.527, 10.202, 8.885], [7.99, 5.889, 10.672], [0.786, 3.398, 5.386], [3.39, 6.613, 11.11], [3.207, 2.814, 11.564], [9.981, 9.438, 10.252], [3.753, 8.016, 10.244], [1.018, 5.071, 11.219], [2.064, 4.099, 7.724], [3.481, 9.466, 9.503], [8.028, 4.792, 20.105], [1.741, 9.798, 5.751], [8.58, 4.426, 10.889], [8.673, 8.107, 7.193], [3.147, 9.31, 7.948], [9.917, 7.976, 12.511], [0.467, 2.052, 14.264], [10.149, 9.438, 11.85], [3.262, 2.797, 5.685], [2.335, 5.307, 8.795], [7.049, 8.212, 10.28], [6.3, 1.325, 12.411], [6.136, 2.708, 11.562], [9.112, 10.497, 12.591], [0.245, 10.005, 6.285], [4.415, 2.737, 24.547], [7.969, 1.004, 20.124], [5.071, 5.178, 15.96], [1.974, 2.736, 24.608], [1.307, 2.59, 18.454], [3.123, 4.485, 24.182], [9.623, 7.985, 22.593], [3.813, 9.363, 17.766], [0.535, 6.235, 23.083], [9.664, 9.74, 24.543], [9.466, 2.915, 19.131], [5.461, 6.276, 20.948], [1.425, 4.521, 19.117], [2.272, 5.34, 16.48], [5.247, 1.773, 14.855], [9.663, 2.74, 24.546], [7.222, 2.738, 24.6], [3.122, 0.985, 24.181], [6.903, 0.988, 22.782], [10.602, 9.351, 15.025], [8.369, 4.487, 24.174], [7.28, 2.901, 19.457], [1.974, 9.734, 24.606], [0.536, 2.737, 23.077], [9.626, 0.994, 22.59], [0.524, 9.676, 17.314], [4.268, 0.847, 20.405], [2.932, 2.241, 19.69], [3.084, 6.605, 19.655], [0.519, 0.736, 18.729], [3.122, 7.984, 24.183], [2.586, 2.587, 16.916], [1.663, 6.467, 18.168], [5.785, 6.238, 23.073], [6.899, 4.488, 22.784], [8.37, 7.986, 24.175], [6.986, 2.002, 17.787], [4.326, 8.01, 20.515], [4.375, 0.988, 22.596], [0.347, 6.326, 20.991], [7.223, 6.238, 24.599], [4.416, 9.74, 24.553], [6.75, 6.199, 19.317], [4.374, 7.991, 22.596], [9.969, 7.966, 20.147], [8.372, 0.988, 24.173], [1.651, 0.986, 22.792], [0.538, 9.735, 23.076], [7.383, 6.15, 17.456], [10.034, 4.59, 20.256], [5.63, 2.478, 20.811], [5.785, 2.737, 23.074], [3.064, 4.122, 14.379], [2.343, 10.174, 16.822], [0.462, 2.777, 20.995], [1.649, 4.488, 22.796], [1.976, 6.235, 24.614], [4.418, 6.238, 24.55], [10.54, 9.745, 20.938], [7.224, 9.738, 24.601], [0.586, 5.381, 14.176], [10.045, 6.233, 18.596], [9.62, 4.493, 22.591], [4.372, 4.491, 22.593], [9.664, 6.237, 24.555], [10.718, 3.48, 16.675], [1.651, 7.982, 22.794], [9.89, 1.102, 20.446], [5.784, 9.738, 23.078], [8.895, 7.214, 17.014], [3.254, 9.593, 19.809], [6.901, 7.988, 22.784], [3.893, 6.337, 15.216], [3.415, 7.486, 16.991], [6.649, 10.014, 14.188], [1.166, 8.346, 18.787], [7.999, 7.654, 19.969], [9.284, 8.916, 18.212], [5.447, 8.029, 18.842], [5.748, 8.546, 12.136], [2.568, 7.425, 14.39], [5.038, 2.679, 16.881], [7.469, 3.609, 11.772], [1.514, 3.661, 15.332], [9.571, 0.623, 14.517], [2.727, 1.504, 12.382], [0.334, 7.305, 14.33], [5.613, 7.718, 14.689], [4.872, 0.598, 18.524], [0.524, 7.444, 16.497], [9.743, 0.741, 16.408], [7.678, 8.772, 16.261], [5.339, 9.698, 16.49], [7.053, 9.915, 18.609], [7.866, 1.78, 14.499], [3.814, 4.418, 20.313], [1.973, 3.846, 11.686], [5.559, 9.753, 20.96]]}, "run_times": ["melt and quench of 2 cells with the learned potential PET-MAD, 64 runs (170 atoms): 2,102 to 7,234 s each on 4 vCPUs (AMD EPYC, Intel Xeon).", "r²SCAN relaxation, 128 runs (170 atoms): 391 to 4,549 s each on 16 vCPUs (AMD EPYC, Intel Xeon).", "HSE06 single point, 4 runs (170 atoms): 601 to 2,364 s each on 16 vCPUs (AMD EPYC, Intel Xeon)."]}